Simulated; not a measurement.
{"formula": "Ta4VMo", "space_group": "P4/mmm", "property": "electric field gradients and quadrupole couplings", "method": {"name": "r²SCAN", "program": "dft", "known_error": "In our tests on 74 crystals, none a known magnet or with a U, 83 quadrupole couplings lay typically 10% from the measured ones, but small ones can be far off, and in four salts with nearly degenerate d orbitals Fe's Mössbauer splittings were mostly 1.6 to 3 times too large."}, "notes": ["The gradients are for atoms at rest. Vzz is the tensor's principal value of largest size. A coupling is the size of eQVzz/h, for the isotope's tabulated quadrupole moment Q (Stone, IAEA, INDC(NDS)-0833, 2021). A site's number counts its element's sites in the structure's order.", "Spin–orbit coupling is left out, which can move the gradients at and beside Ta. In our tests it moved some heavy elements' by next to nothing, and Bi's in Bi₂Se₃ by over half.", "The gradients are those of the magnetic state, whose order, uneven filling of the orbitals or slight distortion can give a site a gradient or an asymmetry that the structure's symmetry forbids. Where it makes a site's atoms differ, the largest is given. An NQR line leaves out the hyperfine field of that order, which would split it.", "The remaining notes are on the crystal's structure and ground state.", "r²SCAN can give a metal moments that are too large, or that the real one lacks, and can choose the wrong order."], "caution": "Some of these results are doubtful; see the notes after them.", "values": {"sites": {"Ta1": {"Vzz_1e21_V_per_m2": -3.11, "asymmetry": 0.0, "isotope": "181Ta", "quadrupole_coupling_size_MHz": 239, "highest_NQR_line_MHz": 51.1}, "Ta2": {"Vzz_1e21_V_per_m2": -1.27, "asymmetry": 0.0, "isotope": "181Ta", "quadrupole_coupling_size_MHz": 97.6, "highest_NQR_line_MHz": 20.9}, "V": {"Vzz_1e21_V_per_m2": 1.49, "asymmetry": 0.0, "Vzz_axis": "along c", "isotope": "51V", "quadrupole_coupling_size_MHz": 1.88, "highest_NQR_line_MHz": 0.403}, "Mo": {"Vzz_1e21_V_per_m2": null}}}, "structure": {"cell": {"a": 3.238, "c": 9.7}, "sites": [["Ta", "2g", 0, 0, 0.3377], ["Ta", "2h", 0.5, 0.5, 0.1568], ["V", "1a", 0, 0, 0], ["Mo", "1d", 0.5, 0.5, 0.5]], "relaxed_in": "r²SCAN", "starting_structure": "a calculated one from the Alexandria database"}, "ground_state": {"method": "r²SCAN", "program": "dft", "energy_above_hull_meV_per_atom": 41, "magnetic_order": "antiferromagnetic"}, "notes_on_the_results": {"notes": ["In 10²¹ V/m², Vzz comes out as −0.04 (asymmetry 0.00) at Mo. That isn't given as a value, since it changes much with the k-points.", "By Löwdin's projections, V's d orbitals hold 3.92 electrons, and dxy + dx²−y² − (dxz + dyz)/2 − dz² is +0.12, with z along the axis of Vzz. These counts move charge from anions to cations, so they compare only between sites with like neighbours, and to about 0.03 electron. A positive imbalance makes Vzz more positive, but uneven p orbitals, which aren't counted, often outweigh it.", "At Ta1 and Ta2, a coarser mesh of k-points may change the gradient by up to a quarter, or by 0.04 × 10²¹ V/m² where it is small."]}, "run_times": {"this_property": ["r²SCAN single point with electric field gradients, 2 runs (12 atoms, spin-polarised): 24 s (432 k-points) and 36 s (968 k-points) on 16 vCPUs (AMD EPYC).", "r²SCAN single point (12 atoms, 432 k-points, spin-polarised): 22 s on 16 vCPUs (AMD EPYC).", "Together these used 22 vCPU-minutes."]}}